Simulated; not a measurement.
{"formula": "ZrCo6As4", "space_group": "P-6m2", "property": "electric field gradients and quadrupole couplings", "method": {"name": "r²SCAN", "program": "dft", "known_error": "In our tests on 74 crystals, none a known magnet or with a U, 83 quadrupole couplings lay typically 10% from the measured ones, but small ones can be far off, and in four salts with nearly degenerate d orbitals Fe's Mössbauer splittings were mostly 1.6 to 3 times too large."}, "notes": ["The gradients are for atoms at rest. Vzz is the tensor's principal value of largest size. A coupling is the size of eQVzz/h, for the isotope's tabulated quadrupole moment Q (Stone, IAEA, INDC(NDS)-0833, 2021). A site's number counts its element's sites in the structure's order.", "The remaining notes are on the crystal's structure and ground state.", "r²SCAN puts the magnetic metals Cr, Fe and Co too low in energy beside many of their compounds, so one that has been made can seem unstable, most of all where that element is among its competing phases.", "r²SCAN can give a metal moments that are too large, or that the real one lacks, and can choose the wrong order."], "caution": "Some of these results are doubtful; see the notes after them.", "values": {"sites": {"Zr": {"Vzz_1e21_V_per_m2": -3.28, "asymmetry": 0.13, "isotope": "91Zr", "quadrupole_coupling_size_MHz": 13.9, "highest_NQR_line_MHz": 4.17}, "Co1": {"Vzz_1e21_V_per_m2": -3.32, "asymmetry": 0.22, "isotope": "59Co", "quadrupole_coupling_size_MHz": 33.7, "highest_NQR_line_MHz": 7.18}, "Co2": {"Vzz_1e21_V_per_m2": 2.0, "asymmetry": 0.51, "isotope": "59Co", "quadrupole_coupling_size_MHz": 20.3, "highest_NQR_line_MHz": 4.24}, "As1": {"Vzz_1e21_V_per_m2": -1.27, "asymmetry": 0.85, "Vzz_axis": "along c", "isotope": "75As", "quadrupole_coupling_size_MHz": 9.57, "highest_NQR_line_MHz": 5.33}, "As2": {"Vzz_1e21_V_per_m2": 6.44, "asymmetry": 0.02, "Vzz_axis": "at right angles to c", "isotope": "75As", "quadrupole_coupling_size_MHz": 48.4, "highest_NQR_line_MHz": 24.2}}}, "structure": {"cell": {"a": 6.748, "c": 3.624}, "sites": [["Zr", "1a", 0, 0, 0], ["Co", "3j", 0.5335, 0.4665, 0], ["Co", "3k", 0.2005, 0.7995, 0.5], ["As", "1c", "1/3", "2/3", 0], ["As", "3k", 0.8131, 0.1869, 0.5]], "relaxed_in": "r²SCAN", "starting_structure": "a calculated one from the Alexandria database"}, "ground_state": {"method": "r²SCAN", "program": "dft", "energy_above_hull_meV_per_atom": 61, "magnetic_order": "antiferromagnetic", "kind_of_order_is_decided_in_this_method": false}, "notes_on_the_results": {"notes": ["By Löwdin's projections, As1's p orbital along the axis of Vzz holds 1.33 electrons, and the two across it 1.30 each on average; As2's p orbital along the axis of Vzz holds 1.19 electrons, and the two across it 1.30 each on average. These counts move charge from anions to cations, so they compare only between sites with like neighbours, and to about 0.03 electron. In our tests an imbalance of under 0.2 electron followed the gradient poorly.", "At Zr, Co1 and Co2, a coarser mesh of k-points may change the gradient by up to a quarter, or by 0.04 × 10²¹ V/m² where it is small.", "The gradients are those of the magnetic state, whose order, uneven filling of the orbitals or slight distortion can give a site a gradient or an asymmetry that the structure's symmetry forbids. Where it makes a site's atoms differ, the largest is given. Vzz runs from +6.24 to +6.44 at As2, from −3.32 to −3.09 at Co1 and from +0.96 to +2.00 at Co2. An NQR line leaves out the hyperfine field of that order, which would split it.", "Where the asymmetry is near 1, Vzz's sign and axis say little.", "The remaining notes are on the crystal's structure and ground state.", "The magnetic order is undecided, since the lowest states are too close to rank with confidence.", "In its magnetic order, a distortion shifts atoms by up to 0.01 Å, which is averaged out in the structure that is given."]}, "run_times": {"this_property": ["r²SCAN single point with electric field gradients, 2 runs (22 atoms, spin-polarised): 2.1 min (672 k-points) and 2.3 min (300 k-points) on 16 vCPUs (AMD EPYC).", "r²SCAN single point (22 atoms, 448 k-points, spin-polarised): 3.3 min on 16 vCPUs (AMD EPYC).", "Together these used 2.1 vCPU-hours."]}}